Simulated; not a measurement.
{"formula": "HfZr2N", "space_group": "Cmc2_1", "property": "surface energy and work function", "of": {"face": "(0 0 1)", "terminations": ["N, with HfZr at 1.21 Å beneath it as cut", "Zr, with HfZr at 0.11 Å beneath it as cut"]}, "method": {"name": "r²SCAN on a slab", "program": "dft", "known_error": "In our r²SCAN tests, work functions were 0.2 eV too low on average and up to 0.7 (37 faces of 16 crystals), and five elements' mean surface energies within 21% of measurement; compounds' are untested."}, "notes": ["The surface stress is rough: in our test on one face of a metal, it went from 0.8 to 1.9 N/m with the mesh and the thickness.", "The slab's two sides differ, so its energy and stress are their means, and any pair of numbers is in the order of the terminations.", "The slab is bare and stoichiometric. A learned potential (PET-OMat) chose its cut and starting positions, from which r²SCAN relaxed it, with its middle held. A reconstruction may have been missed, and no other thickness was tried.", "The values leave out spin–orbit coupling."], "values": {"mean_surface_energy_J_per_m2": 2.23, "work_function_eV": [4.47, 4.4], "mean_tensile_surface_stress_averaged_over_directions_N_per_m": 1.0, "outer_atoms_move_out_from_slab_middle_A": [{"N": -0.34}, {"Zr": -0.06}]}, "structure": {"cell": {"a": 3.236, "b": 17.011, "c": 5.204}, "sites": [["Hf", "4a", 0, 0.1144, 0], ["Zr", "4a", 0, 0.2226, 0.4789], ["Zr", "4a", 0, 0.4418, -0.0003], ["N", "4a", 0, 0.3344, 0.7323]], "relaxed_in": "r²SCAN", "starting_structure": "a calculated one from the Alexandria database", "slab": {"atoms": 24, "thickness_A": 15.6, "surface_cell": {"a": 3.24, "b": 8.66, "gamma": 100.8}}}, "ground_state": {"method": "r²SCAN", "program": "dft", "energy_above_hull_meV_per_atom": 16, "magnetic_order": "none"}, "notes_on_the_results": {"notes": ["The cut breaks 21.8 Hf–Zr (3.10 to 3.28 Å), 10.9 Zr–N (2.28 to 2.30 Å) and 10.9 Zr–Zr (3.20 to 3.27 Å) bonds per nm², for the two new faces together.", "Another cut of this face gives 2.2 J/m², as the mean of its two sides."]}, "run_times": {"this_property": ["The learned potential PET-OMat, first guess at the structure, which DFT may not use (8 atoms): 9 s on 4 vCPUs (AMD EPYC).", "The learned potential PET-OMat, screening and relaxations of candidate slabs, 3 runs (at most 112 atoms): from 65 s (1 face) to 3.3 min (15 faces) on 16 vCPUs, summing to 5.6 min.", "r²SCAN relaxation in a fixed cell (16 atoms, 84 k-points, cell with vacuum, 5 steps): 1.8 min on 4 vCPUs (Intel Xeon 6975P-C).", "r²SCAN single point, 3 runs: from 86 s (16 atoms, 187 k-points, cell with vacuum) to 3.3 min (8 atoms, 1,530 k-points) on 4 vCPUs, summing to 6.2 min.", "r²SCAN relaxation in a fixed cell, 4 runs (cell with vacuum): from 90 s (24 atoms, 48 k-points, 7 steps) to 2.9 min (48 atoms, 24 k-points, 7 steps) on 16 vCPUs (AMD EPYC), summing to 9.0 min.", "r²SCAN single point, 7 runs: from 30 s (8 atoms, 1,547 k-points) to 3.0 min (48 atoms, 63 k-points, cell with vacuum) on 16 vCPUs (AMD EPYC), summing to 10 min.", "Together these used 7.1 vCPU-hours.", "These runs were for 5 cuts of its faces together."]}}